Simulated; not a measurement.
{"formula": "MnFe2B4", "space_group": "Immm", "property": "Bader charges", "method": {"name": "r²SCAN, with Bader's analysis of the density", "program": "our DFT code", "known_error": "In our tests on over 100 crystals, our DFT code's and VASP's mean charges of an element differed by 0.01 e in the median, and by about 0.3 e at most, in perchlorates, where our DFT code's match a calculation with all the electrons."}, "notes": ["A Bader charge is not an oxidation state: in a salt it's usually smaller, and in an alloy it also counts how the atoms share the space.", "Our own script averages the atoms' charges, and gives any maximum of the density on a bond between two like atoms of a non-metal or metalloid to those atoms.", "Electrons between the atoms, as in an electride, count as an atom's unless the density has a maximum there.", "The remaining notes are on the crystal's structure and ground state.", "r²SCAN puts the magnetic metals Cr, Fe and Co too low in energy beside many of their compounds, so one that has been made can seem unstable, most of all where that element is among its competing phases.", "r²SCAN can give a metal moments that are too large, or that the real one lacks, and can choose the wrong order."], "caution": "The crystal's structure or ground state is in some doubt; see the notes after the results.", "values": {"mean_charges_e": {"Mn": 0.96, "Fe": 0.55, "B": -0.51}, "mean_basin_volumes_Å3": {"Mn": 8.1, "Fe": 9.0, "B": 7.3}}, "structure": {"cell": {"a": 2.916, "b": 2.962, "c": 12.841}, "sites": [["Mn", "2a", 0, 0, 0], ["Fe", "4j", 0.5, 0, 0.3146], ["B", "4i", 0, 0, 0.4327], ["B", "4j", 0.5, 0, 0.1422]], "relaxed_in": "r²SCAN", "starting_structure": "a calculated one from the Alexandria database"}, "ground_state": {"method": "r²SCAN", "program": "our DFT code", "energy_above_hull_meV_per_atom": 31, "magnetic_order": "antiferromagnetic"}, "notes_on_the_results": {"notes": ["The remaining notes are on the crystal's structure and ground state.", "In its magnetic order, a distortion strains the crystal by up to 0.3% and shifts atoms by up to 0.03 Å, which is averaged out in the structure that is given."]}, "run_times": {"this_property": ["Our DFT code, r²SCAN single point with Bader charges (14 atoms, 972 k-points, spin-polarised): 58 s on 16 vCPUs (AMD EPYC)."]}}